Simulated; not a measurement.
{"formula": "Li2HoBiS4", "space_group": "P2/m", "property": "effective masses", "method": {"name": "r²SCAN without spin–orbit coupling or phonons, as the bare bands' conductivity masses, averaged over each edge's carriers at 300 K", "program": "Our DFT code and BoltzTraP2 26.3.1", "known_error": "Without spin–orbit coupling, masses in compounds of Tl, Pb, Bi, Po or At can be far off, and in our tests on two lead chalcogenides were about four times the measured ones or more."}, "notes": ["A carrier's mass is the harmonic mean over directions.", "The distance to the next band is the least at one k-point, among the states within 0.1 eV of the edge.", "Spin–orbit coupling on its heavy atoms can change the masses markedly.", "Real 4f levels, which are left out, can lie within the gap, and then take the place of a band edge.", "Coordinates of k are in the reciprocal axes of the conventional cell.", "The remaining notes are on the crystal's structure and ground state.", "Ho is calculated as trivalent, with its 4f electrons held in the core, so their moment and levels are left out. Its PAW file is pslibrary's, regenerated with an added f projector that was set by agreement with VASP.", "Without spin–orbit coupling, the gap in r²SCAN of a compound of Pb, Bi or Po can be far wider than the real one, as it is in PbTe and Bi₂Te₃.", "With spin–orbit coupling a gap in r²SCAN is usually too narrow, so it needn't be nearer the real one than the gap without.", "The ground state's values with spin–orbit coupling are our DFT code's without it, plus the changes that VASP finds in r²SCAN, since our DFT code can't add it with our PAW files that hold 4f electrons in the core."], "caution": "The crystal's structure or ground state is in some doubt; see the notes after the results.", "values": {"electron_mass_mₑ": 0.44, "electron_masses_by_direction_mₑ": {"along b": 0.22, "along c": 0.46, "normal to the bc plane": 21}, "electron_density_of_states_mass_mₑ": 1.4, "effective_density_of_conduction_states_at_300_K_per_cm3": 4.2e+19, "conduction_bottom_at": "Γ", "distance_to_the_next_conduction_band_eV": 0.09, "hole_mass_mₑ": 0.44, "hole_masses_by_direction_mₑ": {"at 14° from c": 0.22, "at 14° from the normal to the bc plane": 0.83, "along b": 1.1}, "hole_density_of_states_mass_mₑ": 0.57, "effective_density_of_valence_states_at_300_K_per_cm3": 1.1e+19, "valence_top_at": "zone-boundary point k = (0, 0.5, 0)", "distance_to_the_next_valence_band_eV": 0.95}, "structure": {"cell": {"a": 6.637, "b": 3.919, "c": 6.841, "beta": 110.19}, "sites": [["Li", "1a", 0, 0, 0], ["Li", "1f", 0, 0.5, 0.5], ["Ho", "1e", 0.5, 0.5, 0], ["Bi", "1g", 0.5, 0, 0.5], ["S", "2m", 0.2499, 0, 0.7559], ["S", "2n", 0.2427, 0.5, 0.2381]], "relaxed_in": "r²SCAN", "starting_structure": "a calculated one from the Alexandria database"}, "ground_state": {"method": "r²SCAN", "program": "our DFT code", "energy_above_hull_meV_per_atom": 5, "magnetic_order_without_4f_moments": "none"}, "notes_on_the_results": {"notes": ["The remaining notes are on the crystal's structure and ground state.", "The ground state's band edges weren't searched for again with spin–orbit coupling, so its gap with that may be too wide."]}, "run_times": {"this_property": ["Our DFT code, r²SCAN single point with band energies (8 atoms, 54 k-points, bands at 99 k-points): 17 s on 4 vCPUs (Intel Xeon).", "Our DFT code, r²SCAN single point with band energies, 4 runs (8 atoms, 54 k-points): from 5 s (bands at 292 k-points) to 9 s (bands at 320 k-points) on 16 vCPUs (Intel Xeon), summing to 29 s.", "BoltzTraP2, band interpolation and Boltzmann transport (8 atoms, 4 bands, 606 irreducible k-points): 10 s on 4 vCPUs (AMD EPYC).", "Together these used 9.5 vCPU-minutes."]}}